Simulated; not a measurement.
{"formula": "Ca2MgPt2", "space_group": "Immm", "property": "electron–phonon coupling and superconductivity", "method": {"name": "Harmonic phonons and their coupling to the electrons by linear response in PBEsol, with spin–orbit coupling, and then the isotropic Eliashberg equations, with an assumed μ* of 0.13, the conventional value (arXiv:cond-mat/9604124), which we take at the phonons' root mean square energy", "program": "dft", "known_error": "In our tests on 11 heavy superconductors it gave 0.4 to 3.4 times the measured transition temperatures, and typically 0.8 times."}, "notes": ["The mesh of phonons stands for a supercell 12 Å wide. The electrons' smearing of 0.4 eV, with which the phonons were calculated, can hide a weak charge-density wave. For the sums over the Fermi surface, the phonons and their coupling were interpolated onto a much denser mesh.", "A transition temperature of zero means that none was found down to 0.1 K.", "It's in PBEsol since the DFT code's linear response in r²SCAN doesn't take spin–orbit coupling."], "caution": "Some of these results are doubtful; see the notes after them.", "structure": {"cell": {"a": 4.3, "b": 5.833, "c": 8.762}, "sites": [["Ca", "4i", 0, 0, 0.3], ["Mg", "2b", 0, 0.5, 0.5], ["Pt", "4g", 0, 0.2677, 0]], "relaxed_in": "r²SCAN", "starting_structure": "a calculated one from the Materials Project"}, "values": {"electron_phonon_coupling_lambda": 0.22, "lambda_by_the_element_that_moves": {"Ca": 0.06, "Mg": 0.03, "Pt": 0.13}, "three_lowest_branches_share_of_lambda_percent": 36, "most_strongly_coupled_share_of_the_zone_that_gives_half_of_lambda_percent": 40, "superconducting_temperature_K": 0.0, "superconducting_temperature_at_other_mu_star_K": {"0.10": 0, "0.16": 0}, "superconducting_temperature_anisotropic_K": 0.0, "sommerfeld_coefficient_with_phonon_enhancement_mJ_per_K2_per_mol_of_formula_units": 6.6, "states_of_both_spins_at_fermi_level_per_eV_per_atom": 0.46, "plasma_energy_eV": 4.5, "root_mean_square_fermi_speed_1e6_m_per_s": 0.61, "coupling_weighted_logarithmic_mean_phonon_energy_meV": 13, "coupling_weighted_root_mean_square_phonon_energy_meV": 17, "lambda_times_mean_square_phonon_energy_meV2": 63, "phonon_energy_below_which_half_of_lambda_lies_meV": 13, "highest_phonon_energy_meV": 41}, "ground_state": {"method": "r²SCAN", "program": "dft", "energy_above_hull_meV_per_atom": 0, "magnetic_order": "none"}, "notes_on_the_results": {"notes": ["The values aren't for the structure given, but for the one to which it relaxes again in PBEsol without spin–orbit coupling, where its volume is 2.1% smaller.", "The density of states is averaged over much less than 0.1 eV, and a mean over that range differs from it.", "With an eighth of the points on the mesh for the Fermi surface, λ comes out 8% lower. That is usually mostly the coarser mesh's own error, and no error bar. The full mesh's density of states is within 3% of the converged one. The phonons' own mesh wasn't refined. At q = (0, 0.5, 0.5) and q = (0.5, 0, 0.5) in the reciprocal axes of the cell that is given, where a distortion would double the primitive cell, the phonons are merely interpolated, so an instability there could be missed."]}, "run_times": {"this_property": ["PBEsol single point, 2 runs (5 atoms): 8 s (96 k-points) and 18 s (864 k-points) on 4 vCPUs (AMD EPYC).", "PBEsol relaxation (5 atoms, 432 k-points, 5 steps): 21 s on 4 vCPUs (AMD EPYC).", "PBEsol+SOC DFPT electron–phonon coupling with its ground state, Boltzmann resistivity and Eliashberg equations (5 atoms, 432 k-points, 16-point q-mesh, 8,192-point fine k- and q-mesh): 2.3 h on 60 vCPUs (Intel Xeon).", "Together these used 141 vCPU-hours."]}}